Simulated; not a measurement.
{"material": "A free film of polar orthorhombic (Pca2₁) HfO2 with (010) faces, 6 layers of cations thick, at its crystal's own lattice, with 1 × (O added as a peroxide) on each face of the cell", "series": ["A free film of polar orthorhombic (Pca2₁) HfO2 with (010) faces, 6 layers of cations thick, at its crystal's own lattice, with both faces ended alike. What changes is the ending.", "A free film of HfO2 with faces that come from the fluorite cube's {100}, 6 layers of cations thick, at its crystal's own lattice, with 1 × (O added as a peroxide) on each face of the cell. What changes is the phase and its face.", "A free film of a compound in the phase polar orthorhombic (Pca2₁) with (010) faces, 6 layers of cations thick, at its crystal's own lattice, with 1 × (O added as a peroxide) on each face of the cell. What changes is the compound.", "A free film of polar orthorhombic (Pca2₁) HfO2 with (010) faces, 6 layers of cations thick, at its crystal's own lattice, with n × (O added as a peroxide) on each face of the cell. What changes is the number n."], "method": "Plane-wave PAW DFT in VASP 6.6.1, with static nuclei and a 600 eV cutoff, on a neutral periodic film of Hf12O26 with 14 Å of vacuum and a dipole correction. It was cut from the crystal's r²SCAN+rVV10 structure (indexed on a cell of 5.225, 5.015 and 5.038 Å at 90.0°, 90.0° and 90.0°), with a face of 5.038 × 5.225 Å at 90.0°. Energies are on a 2×2 k-mesh that is shifted off Γ. Levels are on a 2×2 one with Γ, which can miss a band's edge, and so are HSE06's energies, as differences from r²SCAN+rVV10's. One-shot HSE06 is HSE06's energy and levels on r²SCAN+rVV10's orbitals, without self-consistency. There is no vibrational energy, substrate or electrode. The learned potential PET-MAD, with an electrostatic term of ours, relaxed 503 arrangements of a face on 2 cuts of the crystal, with the inside held, and then 63 whole films. It also relaxed 1 start made from the forms that like films take at another thickness or strain, in a smaller cell or in a like compound. With steps from PET-MAD, r²SCAN+rVV10 relaxed 2 structures, and this is the lowest that keeps the phase. The others ended +0.12 eV from it. No larger cell was searched, and no other phase unless this film or a like one fell into it. Every atom was free, with no symmetry. The other functionals' values are single points on that structure and on its crystal's. By our own marks, a film keeps its phase if at most a twentieth of its middle layers' bonds break, as few are new, and as vectors they lie within 0.35 Å of the crystal's on average. A bond that moves by over 1.2 Å counts as broken.", "known_errors": ["We have no measured energy for this sort of ending.", "The crystals' ionisation energies in HSE06, one-shot or self-consistent, against 9 from photoemission on oxides and GaN: 7% off on average (our mark is 10%), and 3 are too large in size; the changes between them are 71% off (mark 50%), and 24 of 27 go the right way. This missed our marks.", "A search with twice the effort, from another seed, found a lower form, by over 0.02 J/m², in 3 of 34 films with an ending or moved ions that keep their phase. The largest gain was 0.09 J/m², or 8% of their mean surface energy.", "The records give the forms so found, but a film with no such start may have missed as much.", "In PBEsol, Quantum ESPRESSO's energies for each area differ from VASP's by 1.1% on average, in 82 of our bare films.", "On average over the 348 of our bare HfO2 films that had both, one-shot HSE06 differs from self-consistent HSE06 by 0.3% in the energy for each area, +0.05 eV (+0.6%) in the ionisation energy and +0.13 eV (+2.5%) in the gap.", "Another code, our DFT code, with its own PAW files, puts the polar, antipolar and tetragonal crystals' r²SCAN+rVV10 energies over the monoclinic's within 2.1 meV per cation of VASP's, and within 3.5%."], "doubts": ["Some of these results are doubtful; see the notes after them."], "thickness_at_the_crystal's_density_nm": 1.5, "r²SCAN+rVV10_phase": "Of the 40 bonds that its middle has as cut, it has broken 0, and it has made 0 new. As vectors they lie 0.09 Å from the crystal's. The coordination there is 6.8. So it keeps its phase.", "energies": {"about": "The film's energy over that of its crystal and the gases, for the area of its two faces, so it's their mean. The cell takes up 1 O2, as free molecules at 0 K.", "surface_energy_J_per_m2": {"r²SCAN+rVV10": 2.343, "r²SCAN": 2.125, "PBEsol": 1.96, "LDA": 2.098, "one-shot HSE06": 2.072, "HSE06": 2.064, "spread_as_percent_of_the_main_value": 16}, "the_compound's_usual_phase": "monoclinic (P2₁/c)", "the_film's_energy_over_that_phase's_crystal_and_the_gases_meV_per_cation": {"r²SCAN+rVV10": 686.3, "r²SCAN": 643.5, "PBEsol": 596.6, "LDA": 623.1, "one-shot HSE06": 639.3, "HSE06": 637.7}, "its_own_crystal's_part_of_that_meV_per_cation": {"r²SCAN+rVV10": 44.8, "r²SCAN": 61.7, "PBEsol": 60.0, "LDA": 48.6, "one-shot HSE06": 71.9, "HSE06": 72.4}, "coverage": "3.80 × (O added as a peroxide) per nm²", "energy_of_the_change_from_the_bare_film_eV": {"for": "each (O added as a peroxide)", "r²SCAN+rVV10": 0.021, "r²SCAN": 0.073, "PBEsol": 0.073, "LDA": -0.054, "one-shot HSE06": 0.227, "HSE06": 0.224, "methods_agree_on_the_sign": "no"}}, "r²SCAN+rVV10_stress": {"about": "The film's stress beyond its crystal's, as the mean of its two faces. It's positive where a face would shrink, and x is along the cell's first axis.", "surface_stress_N_per_m": {"xx": 3.89, "yy": 3.84, "xy": 3.4}}, "r²SCAN+rVV10_polarisation": {"cations'_mean_shift_against_the_anions_along_x_y_and_the_normal_A": {"in_the_crystal": [-0.287, 0.0, 0.0], "in_the_film's_middle": [-0.274, -0.035, 0.0]}, "about_that_shift": "The film's is the crystal's, plus the mean change in each middle cation's offset from the centre of the 8 anions that are its nearest in the unstrained crystal.", "that_shift_in_the_middle_along_the_crystal's_as_percent_of_it": 95}, "levels_eV": {"the_top's_vacuum_over_the_bottom's": {"r²SCAN+rVV10": 0.0, "r²SCAN": 0.0, "PBEsol": 0.0, "LDA": 0.0, "HSE06": 0.0}, "about_the_edges": "Against the vacuum beside each face. The film's own edges are its last filled and first empty levels, wherever in the film they lie. The crystal's edges are those of the bulk, placed by the mean potential at the middle layers' cations, so they leave out surface states and confinement.", "the_film's_own_edges": {"r²SCAN+rVV10": {"top": {"ionisation_energy": 7.3, "electron_affinity": 2.91}, "bottom": {"ionisation_energy": 7.3, "electron_affinity": 2.91}, "gap": 4.39}, "one-shot HSE06": {"top": {"ionisation_energy": 8.21, "electron_affinity": 2.4}, "bottom": {"ionisation_energy": 8.21, "electron_affinity": 2.4}, "gap": 5.81}, "HSE06": {"top": {"ionisation_energy": 8.19, "electron_affinity": 2.51}, "bottom": {"ionisation_energy": 8.19, "electron_affinity": 2.51}, "gap": 5.68}}, "the_crystal's_edges": {"r²SCAN+rVV10": {"top": {"ionisation_energy": 7.82, "electron_affinity": 2.82}, "bottom": {"ionisation_energy": 7.82, "electron_affinity": 2.82}, "gap": 5.01}, "one-shot HSE06": {"top": {"ionisation_energy": 8.58, "electron_affinity": 2.3}, "bottom": {"ionisation_energy": 8.58, "electron_affinity": 2.31}, "gap": 6.27}, "HSE06": {"top": {"ionisation_energy": 8.59, "electron_affinity": 2.41}, "bottom": {"ionisation_energy": 8.6, "electron_affinity": 2.41}, "gap": 6.18}}, "change_in_the_crystal's_ionisation_energy_from_the_bare_film_as_the_faces'_mean": {"r²SCAN+rVV10": -0.03, "one-shot HSE06": -0.03, "HSE06": 0.0, "methods_agree_on_the_sign": "too close to tell"}, "a_triplet's_energy_over_this_state_in_r²SCAN+rVV10": "about 3.9. "}, "r²SCAN+rVV10_structure": {"about": "Coordinations are Hoppe's effective ones, with their weighted bond lengths. An anion's charge is Bader's, with its hydrogens'. A face's anions are those down to 1.2 Å under its outer layer of cations.", "space_group_within_0.05_A": "Pc", "its_cut_leaves_two_like_faces": true, "the_crystal": {"coordination": 6.8, "bond_A": 2.131, "bader_charge_e": 2.66, "anions": ["4 O on 3 cations at 2.10 Å, -1.32 e", "4 O on 4 cations at 2.17 Å, -1.34 e"]}, "layers_of_cations_from_the_top": {"coordination": [6.0, 6.2, 6.8, 6.8, 6.2, 6.0], "bond_A": [2.117, 2.108, 2.13, 2.13, 2.108, 2.117], "bader_charge_e": [2.62, 2.65, 2.66, 2.66, 2.65, 2.62]}, "spacings_between_them_A": [2.55, 2.676, 2.333, 2.676, 2.551], "their_changes_from_the_crystal's_percent": [9.5, -0.4, 0.2, -0.4, 9.5], "each_face's_anions_and_any_foreign_ones_inside": {"top": ["1 O on 2 cations at 2.03 Å, -1.25 e", "1 O on 3 cations at 2.09 Å, -1.31 e", "1 O on 4 cations at 2.19 Å, -1.33 e", "2 O of a peroxide on 2 cations at 2.21 Å, -0.69 e"], "bottom": ["1 O on 2 cations at 2.03 Å, -1.25 e", "1 O on 3 cations at 2.09 Å, -1.31 e", "1 O on 4 cations at 2.19 Å, -1.33 e", "2 O of a peroxide on 2 cations at 2.21 Å, -0.69 e"]}, "cell_A": [[5.038, 0.0, 0.0], [0.0, 5.225, 0.0], [0.0, 0.0, 29.0]], "fractional_positions": {"O": "0.8487 0.2598 0.7584; 0.0643 0.0611 0.7575; 0.4568 0.6834 0.7479; 0.9720 0.6577 0.6880; 0.4743 0.2440 0.6854; 0.9628 0.1606 0.6710; 0.5140 0.7632 0.6587; 0.1140 0.3860 0.6011; 0.5964 0.1516 0.5966; 0.0950 0.8670 0.5755; 0.6139 0.6340 0.5731; 0.9976 0.2372 0.5073; 0.4927 0.2669 0.5066; 0.4927 0.7669 0.4935; 0.9976 0.7372 0.4927; 0.6139 0.1339 0.4269; 0.0949 0.3670 0.4245; 0.5963 0.6516 0.4034; 0.1139 0.8859 0.3989; 0.5138 0.2632 0.3413; 0.9626 0.6604 0.3290; 0.4741 0.7439 0.3146; 0.9717 0.1575 0.3120; 0.4566 0.1832 0.2522; 0.0641 0.5609 0.2425; 0.8484 0.7596 0.2416", "Hf": "0.1978 0.4211 0.7253; 0.7133 0.9328 0.7156; 0.7475 0.4582 0.6343; 0.2616 0.0260 0.6307; 0.2480 0.5321 0.5409; 0.7434 0.9663 0.5396; 0.7434 0.4663 0.4604; 0.2480 0.0321 0.4591; 0.2615 0.5260 0.3693; 0.7474 0.9582 0.3657; 0.7131 0.4326 0.2844; 0.1975 0.9209 0.2747"}}, "notes_on_the_results": {"doubts": ["The bare film that its change counts from is only metastable, 0.44 J/m² over one that has left the phase, in r²SCAN+rVV10."]}, "run_times": ["a crystal's r²SCAN+rVV10 relaxation in VASP, with steps from PET-MAD (12 atoms): 430 s on 8 vCPUs (AMD EPYC).", "a search of the faces with the learned potential PET-MAD, 7 runs (36 to 38 atoms): 110 to 389 s each on 16 vCPUs (AMD EPYC, Intel Xeon).", "a film's r²SCAN+rVV10 relaxation in VASP, with steps from PET-MAD, 12 runs (36 to 38 atoms): 285 to 642 s each on 16 vCPUs (AMD EPYC, Intel Xeon).", "relaxations with the learned potential PET-MAD, 10 runs (36 to 38 atoms): 20 to 92 s each on 8 vCPUs (AMD EPYC, Intel Xeon).", "a film's single points in VASP, in r²SCAN+rVV10, r²SCAN, PBEsol and the LDA, with Bader's charges by critic2, 2 runs (36 to 38 atoms): 494 to 640 s each on 16 vCPUs (AMD EPYC).", "a film's r²SCAN+rVV10 single point in VASP, as a triplet, 2 runs (36 to 38 atoms): 1,358 to 1,784 s each on 16 vCPUs (AMD EPYC).", "a film's one-shot HSE06 single point in VASP, after one in r²SCAN+rVV10, 2 runs (36 to 38 atoms): 307 to 344 s each on 16 vCPUs (AMD EPYC, Intel Xeon).", "a film's HSE06 single point in VASP, after one in r²SCAN+rVV10, 2 runs (36 to 38 atoms): 1,395 to 1,609 s each on 32 vCPUs (AMD EPYC, Intel Xeon).", "a crystal's single points in VASP, in r²SCAN+rVV10, r²SCAN, PBEsol and the LDA, with Bader's charges by critic2, 2 runs (12 atoms): 212 to 257 s each on 8 vCPUs (AMD EPYC).", "a crystal's one-shot HSE06 single point in VASP, after one in r²SCAN+rVV10, 3 runs (12 atoms): 124 to 157 s each on 8 vCPUs (AMD EPYC).", "a crystal's HSE06 single point in VASP, after one in r²SCAN+rVV10 (12 atoms): 361 s on 16 vCPUs (AMD EPYC).", "a crystal's HSE06 single point in VASP, after one in r²SCAN+rVV10, 2 runs (12 atoms): 583 to 599 s each on 32 vCPUs (AMD EPYC).", "a crystal's r²SCAN+rVV10 relaxation in VASP, with steps from PET-MAD (12 atoms): 473 s on 16 vCPUs (AMD EPYC).", "a crystal's single points in VASP, in r²SCAN+rVV10, r²SCAN, PBEsol and the LDA, with Bader's charges by critic2 (12 atoms): 176 s on 16 vCPUs (AMD EPYC).", "a molecule's r²SCAN+rVV10 relaxation in VASP, with steps from PET-MAD, and its single points in the other functionals (2 atoms): 832 s on 16 vCPUs (AMD EPYC)."]}